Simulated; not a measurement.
{"series": "β-hydride elimination, as the cover of the other sites changes (reaction: C₃H₇* → H* + C₃H₆(g); crystal: Si; face: (001)-2×1; other atom's group: H; top layers: with its top layer of Ge; at the two atoms of one dimer (Ge–C₃H₇ and Ge–H))", "what_changes": "the cover of the other sites", "about": "These values are gathered from the members' own records, and the series may have further members that aren't given here. A pair of members is compared in the methods that have both. The methods disagree on it if two put it in opposite orders, each by more than any stated margin, and it's otherwise too close to tell if one is within that margin. Signs are counted likewise. A percentage is null where the mean size is within the margin. Agreement between methods doesn't show that they're right.", "quantities": [{"quantity": "the reaction energy, in eV", "methods_and_checks": ["Plane-wave PAW DFT on slabs in VASP 6.6.1, with no zero-point terms. A learned potential proposed the structures, r²SCAN+rVV10 converged them, and any other method is a single point on those. Too few measurements were found to check this sort of step. Against 2 barriers to ethylene's leaving from ethyl groups on Si(001), with and without Ge, with zero-point terms added and the lowest of our mechanisms for each, r²SCAN+rVV10 was off by 0.06 eV on average (3% of their mean size), and too high in 1. On the same structures the error was 0.17 eV (9%) in HSE06-D3(BJ), 0.16 eV (8%) in rev-vdW-DF2, 0.59 eV (31%) in RPBE. Both references rest on desorption peaks with an assumed prefactor, and are uncertain by about 15%. These checks, and any counts of repeated searches, are from calculations in our DFT code, another code. On our DFT code's structures for 81 cases, VASP's barriers and energies differed from that code's by a mean 0.016 eV in r²SCAN+rVV10 (1.4% of their mean size), by 0.009 eV or less in HSE06-D3(BJ) and RPBE (under 1%), and by 0.031 eV in rev-vdW-DF2 (3%). In the 38 quickest of 64 cases that were repeated whole, r²SCAN+rVV10's values differed by a median 0.013 eV (1%). But three of those searches ended with another path or site, and had values up to fourfold, or 1.5 eV, apart. RPBE has no dispersion term, so can put a state that dispersion binds, as it does a large adsorbed molecule, far too high. The methods' agreement is therefore also counted without it."], "members": [{"member": "H", "r²SCAN+rVV10": 1.4, "HSE06-D3(BJ)": 1.51, "rev-vdW-DF2": 1.3, "RPBE": 0.85}, {"member": "none", "note": "Its own record lists a doubt.", "r²SCAN+rVV10": 1.55, "HSE06-D3(BJ)": 1.66, "rev-vdW-DF2": 1.44, "RPBE": 0.85}], "agreement": {"margin": 0.03, "all methods but RPBE": {"on_each_member's_sign": {"agree": 2, "disagree": 0}, "on_each_pair's_order": {"agree": 1, "disagree": 0}}, "all methods": {"on_each_member's_sign": {"agree": 2, "disagree": 0}, "on_each_pair's_order": {"agree": 0, "disagree": 0, "too_close_to_tell": 1}}, "HSE06-D3(BJ) against r²SCAN+rVV10": {"on_each_member's_sign": {"agree": 2, "disagree": 0}, "on_each_pair's_order": {"agree": 1, "disagree": 0}, "mean_difference": 0.11, "mean_absolute_difference_as_percent_of_the_mean_size": 7.5, "mean_absolute_difference_in_changes_between_members_as_percent_of_their_mean_size": 0.0}, "rev-vdW-DF2 against r²SCAN+rVV10": {"on_each_member's_sign": {"agree": 2, "disagree": 0}, "on_each_pair's_order": {"agree": 1, "disagree": 0}, "mean_difference": -0.105, "mean_absolute_difference_as_percent_of_the_mean_size": 7.1, "mean_absolute_difference_in_changes_between_members_as_percent_of_their_mean_size": 6.7}, "RPBE against r²SCAN+rVV10": {"on_each_member's_sign": {"agree": 2, "disagree": 0}, "on_each_pair's_order": {"agree": 0, "disagree": 0, "too_close_to_tell": 1}, "mean_difference": -0.625, "mean_absolute_difference_as_percent_of_the_mean_size": 42.4, "mean_absolute_difference_in_changes_between_members_as_percent_of_their_mean_size": 100.0}}}]}